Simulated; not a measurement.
{"formula": "Al2S2BrCl", "space_group": "Cm", "property": "relaxed structure and formation energy", "method": {"name": "r²SCAN+rVV10", "program": "dft", "known_error": "On crystals of molecules or chains in our tests, it missed measured formation enthalpies by 0.07 eV per atom and volumes by 3% on average. Its competing phases and elements may have used any of our builds. Put on one zero, their energies agreed within 0.13 meV per atom in nine of ten, but about one magnetic run in fifty ended in another state."}, "notes": ["A learned potential took the relaxation's first steps, and DFT finished it. No distortion of lower symmetry was looked for, except any that an order of spins or orbitals brings, so the crystal may be unstable against one.", "The hull is built from a list of measured and predicted phases of these elements, in the same method. Most of those were relaxed by a learned potential and then loosely by DFT, which in a few left the potential's cell as it was.", "A label such as Al1 counts that element's sites, in the structure's order.", "Our list of phases has no other structure of this formula, so none was compared.", "The gap in r²SCAN+rVV10 is typically 20 to 30% too narrow, by our tests."], "structure": {"cell": {"a": 13.856, "b": 3.674, "c": 6.594, "beta": 117.18}, "sites": [["Al", "2a", 0, 0, 0], ["Al", "2a", 0.3475, 0, 0.0877], ["S", "2a", 0.5355, 0, 0.23], ["S", "2a", 0.8131, 0, 0.8576], ["Br", "2a", 0.0597, 0, 0.7348], ["Cl", "2a", 0.2898, 0, 0.3319]], "relaxed_in": "r²SCAN+rVV10", "before_relaxation": {"source": "a calculated one from the Open Quantum Materials Database", "space_group": "Cm", "cell": {"a": 14.648, "b": 3.687, "c": 7.041, "beta": 112.67}, "sites": [["Al", "2a", 0, 0, 0], ["Al", "2a", 0.3558, 0, 0.09], ["S", "2a", 0.5279, 0, 0.2122], ["S", "2a", 0.8281, 0, 0.8782], ["Br", "2a", 0.0684, 0, 0.762], ["Cl", "2a", 0.2924, 0, 0.3117]]}}, "values": {"formation_energy_eV_per_atom": -1.374, "energy_above_hull_meV_per_atom": 20, "cohesive_energy_eV_per_atom": 4.11, "band_gap_eV": 3.81, "gap_is_direct": false, "least_direct_gap_eV": 3.82, "density_g_per_cm3": 2.6, "volume_Å3_per_atom": 24.89, "magnetic_order": "none", "dimensions_of_bonding": 1, "is_polar": true, "nearest_neighbours_Å": {"Al–Cl": 2.1, "Al–Br": 2.25, "Al–S": 2.29}, "neighbours": {"Al1": "1 Br at 2.25 Å and 3 S (2 at 2.29 and 1 at 2.32 Å) [AlBrS₃ tetrahedron, angles 98 to 118°]", "Al2": "1 Cl at 2.10 Å and 3 S (2 at 2.29 and 1 at 2.33 Å) [AlClS₃ tetrahedron, angles 97 to 118°]", "S1": "3 Al (2 at 2.29 and 1 at 2.33 Å)", "S2": "3 Al (2 at 2.29 and 1 at 2.32 Å)", "Br": "1 Al at 2.25 Å", "Cl": "1 Al at 2.10 Å"}, "shortest_distances_of_other_pairs_Å": {"Al–Al": 3.05}, "lowest_mixture_of_other_formulas": [{"formula": "AlSBr", "space_group": "Pca2_1", "share_of_atoms": 0.5, "formation_energy_eV_per_atom": -1.262, "structure_is_from": "Alexandria"}, {"formula": "Al2S3", "space_group": "I4_1/amd", "share_of_atoms": 0.278, "formation_energy_eV_per_atom": -1.26, "structure_is_from": "the Materials Project"}, {"formula": "AlCl3", "space_group": "C2/m", "share_of_atoms": 0.222, "formation_energy_eV_per_atom": -1.856, "structure_is_from": "the Materials Project"}], "energy_above_that_mixture_meV_per_atom": 20}, "notes_on_the_results": {"notes": ["Through its 3 S and 1 Br, Al1 shares edges with 2 Al, and corners with 2 Al (Al–S–Al 107°). Through its 3 S and 1 Cl, Al2 shares edges with 2 Al, and corners with 2 Al (Al–S–Al 107°).", "The strongest bonds, judged by their lengths, form chains, and the shortest contact between those is Al–Br at 3.58 Å.", "The formation energy is relative to fcc Al, orthorhombic S₈, solid Br₂ and Cl₂ molecules.", "No moments survive from a start with parallel spins.", "The band gap is indirect, from Γ to the zone-boundary point k = (1, 0, 0). The least direct gap lies at a point near k = (0.59, 0, 0.04). Here k is in the reciprocal axes of the conventional cell."]}, "run_times": {"relaxation_and_ground_state": ["The learned potential PET-MAD, first guess at the structure, which DFT may not use (6 atoms): 11 s on 4 vCPUs (AMD EPYC).", "r²SCAN+rVV10 single point (6 atoms, 60 k-points, spin-polarised): 10 s on 4 vCPUs (Intel Xeon).", "r²SCAN+rVV10 relaxation (6 atoms, 60 k-points, 8 steps): 11 s on 4 vCPUs (Intel Xeon).", "r²SCAN+rVV10 relaxation (6 atoms, 240 k-points, 2 steps): 4 s on 16 vCPUs (Intel Xeon).", "r²SCAN+rVV10 single point with band energies, 3 runs (6 atoms, 60 k-points): from 11 s (bands at 25 k-points) to 13 s (bands at 11 k-points) on 4 vCPUs (Intel Xeon), summing to 37 s.", "Together these used 5.7 vCPU-minutes."]}}